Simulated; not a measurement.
{"formula": "C38H28N2O8", "space_group": "P-1", "property": "spin–orbit splittings at the band edges", "method": {"name": "r²SCAN with spin–orbit coupling", "program": "dft", "known_error": "In our tests on 11 semiconductors with no atom heavier than tellurium, r²SCAN's split-off energies were typically 5% under the measured ones (in Carrier and Wei, arXiv:cond-mat/0403409), while its gaps are usually too narrow, and its spin splittings have had only one test against measurement (Sakano et al., arXiv:1205.3005)."}, "notes": ["The bands, and so the gap, were made self-consistent with spin–orbit coupling, with no atom moved.", "The crystal has an inversion, which with time reversal keeps every level twofold, so no band's spins are split.", "Coordinates of k are in the reciprocal axes of the conventional cell.", "The remaining notes are on the crystal's structure and ground state.", "In a crystal of molecules, the gap in r²SCAN+rVV10 was typically 35 to 45% narrower than by G₀W₀ in our tests."], "values": {"r²SCAN_gap_without_the_coupling_eV": 2.65, "r²SCAN_gap_with_the_coupling_eV": 2.65, "valence_top_at": "zone-boundary point k = (0.5, 0, −0.5)", "conduction_bottom_at": "zone-boundary point k = (0.5, 0, −0.5)", "valence_spin_splitting_meV": 0, "valence_spin_splitting_coefficient_α_eV_Å": 0, "conduction_spin_splitting_meV": 0, "conduction_spin_splitting_coefficient_α_eV_Å": 0}, "structure": {"cell": {"a": 6.463, "b": 7.933, "c": 15.281, "alpha": 96.17, "beta": 101.5, "gamma": 102.23}, "sites": [["C", "2i", 0.0211, 0.1303, 0.1961], ["C", "2i", 0.0556, 0.4466, 0.193], ["C", "2i", 0.1008, 0.9892, 0.2206], ["C", "2i", 0.1404, 0.3017, 0.2291], ["C", "2i", 0.2338, 0.5665, 0.4439], ["C", "2i", 0.1897, 0.2735, 0.6512], ["C", "2i", 0.2205, 0.2697, 0.9911], ["C", "2i", 0.2473, 0.162, 0.5887], ["C", "2i", 0.3047, 0.0184, 0.2783], ["C", "2i", 0.2968, 0.1308, 0.0211], ["C", "2i", 0.3406, 0.3316, 0.2923], ["C", "2i", 0.3265, 0.4367, 0.6872], ["C", "2i", 0.4223, 0.1881, 0.3139], ["C", "2i", 0.4247, 0.6163, 0.4043], ["C", "2i", 0.4579, 0.3095, 0.8979], ["C", "2i", 0.476, 0.5071, 0.3369], ["C", "2i", 0.4367, 0.2194, 0.5601], ["C", "2i", 0.4603, 0.0761, 0.9863], ["C", "2i", 0.4571, 0.8285, 0.0762], ["H", "2i", 0.0088, 0.8568, 0.194], ["H", "2i", 0.0018, 0.6187, 0.547], ["H", "2i", 0.1345, 0.8903, 0.8507], ["H", "2i", 0.0382, 0.2344, 0.6719], ["H", "2i", 0.0907, 0.3114, 0.0163], ["H", "2i", 0.1882, 0.5045, 0.8904], ["H", "2i", 0.144, 0.033, 0.5614], ["H", "2i", 0.2262, 0.0669, 0.0709], ["H", "2i", 0.2828, 0.5229, 0.7367], ["H", "2i", 0.3706, 0.9085, 0.2958], ["H", "2i", 0.3296, 0.8595, 0.1067], ["H", "2i", 0.4218, 0.7889, 0.6388], ["H", "2i", 0.4804, 0.1387, 0.5084], ["H", "2i", 0.5198, 0.3826, 0.8488], ["O", "2i", 0.1189, 0.4054, 0.4189], ["O", "2i", 0.1328, 0.6085, 0.8675], ["O", "2i", 0.1507, 0.6008, 0.2139], ["O", "2i", 0.1901, 0.6721, 0.499], ["N", "2i", 0.2978, 0.3576, 0.93]], "relaxed_in": "r²SCAN+rVV10", "starting_structure": "a measured one from the Crystallography Open Database"}, "ground_state": {"method": "r²SCAN+rVV10", "program": "dft", "energy_above_hull_meV_per_atom": 195, "magnetic_order": "none"}, "notes_on_the_results": {"notes": ["Without the coupling, neither edge is a threefold level that lies clear of the other bands, so no split-off energy is given.", "The remaining notes are on the crystal's structure and ground state.", "Its volume ends 8% smaller than in the measured structure from which it began. The calculation leaves out thermal and zero-point expansion."]}, "run_times": {"this_property": ["r²SCAN single point, 2 runs (76 atoms): 14 s (18 k-points) and 39 s (60 k-points) on 16 vCPUs (Intel Xeon).", "r²SCAN single point with band energies, 3 runs (76 atoms, 18 k-points): from 13 s (bands at 24 k-points) to 49 s (bands at 74 k-points) on 16 vCPUs, summing to 78 s.", "r²SCAN+SOC single point with band energies (76 atoms, 18 k-points, with a search for the band edges over many further k-points): 2.2 min on 16 vCPUs (Intel Xeon).", "Together these used 71 vCPU-minutes."]}}